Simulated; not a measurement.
{"formula": "In2PaNbO8", "space_group": "Cmmm", "property": "orbital make-up of the electronic states", "method": {"name": "r²SCAN, with Löwdin's projections of the states", "program": "our DFT code", "known_error": "In our tests on 61 crystals, our DFT code and VASP agreed within 0.05 eV on a centre and 1 point on a share nine times in ten, but another choice of orbitals often changes a share by 10 to 60% of itself, and typically moves a centre by 0.1 eV, or by 0.3 for an early metal's d and 0.7 for a metal's p."}, "notes": ["Our DFT code projects the states on free atoms' orbitals, made orthogonal by Löwdin's method, and our own script averages over energy, so counts and shares are approximate.", "A shell's centre is the mean energy of the middle 80% of its filled states, over all its element's atoms, and its marks are the means around their 10% and 90% points. Its count includes its share of the bonds, so a formally empty shell has one too.", "What a shell has below the lowest energy that is counted, as in the 2s bands of N, O and F, is left out, so its count can be short.", "Energies are from the valence-band top, and states are counted down to −12 eV, or −17 for In 5s. A shell may have gaps between its marks, so its centre is a mean and needn't be a level. Weight in a distant band can pull a mark far out, and the centre too.", "In reality the 5f states of Pa are much changed by spin–orbit coupling and by correlation, which are left out, so their figures are only a rough guide.", "The shares of the highest filled and the lowest empty state are means over any states that are degenerate with them. Those within 0.3 eV can differ, since a flatter band nearby can outweigh that state.", "The rest of the states lies in shells that aren't named, such as most elements' outer s, or in no orbital, as between the atoms. Most metals' empty p shells aren't projected on, so their neighbours' counts and shares take in part of that weight.", "The d shell of Pa is wide enough to take in part of the neighbours' states, so its weight in the filled states can be too high.", "These states are calculated without spin–orbit coupling, which would split In 5p.", "The remaining notes are on the crystal's structure and ground state.", "Few compounds of Pa have been made, so a missing competing phase is likelier than usual.", "Where empty 5f levels set the gap, that in r²SCAN can be far narrower than a hybrid functional's, and we haven't tested it against measurement.", "With spin–orbit coupling a gap in r²SCAN is usually too narrow, so it needn't be nearer the real one than the gap without."], "values": {"filled_shells": {"In 5s": {"electrons_per_atom": 0.5, "centre_eV": -4.98, "lower_mark_eV": -7.0, "upper_mark_eV": -2.7}, "In 5p": {"electrons_per_atom": 0.7, "centre_eV": -3.3, "lower_mark_eV": -4.7, "upper_mark_eV": -1.5}, "Pa 6d": {"electrons_per_atom": 1.5, "centre_eV": -3.34, "lower_mark_eV": -5.1, "upper_mark_eV": -1.6}, "Pa 5f": {"electrons_per_atom": 1.5, "centre_eV": -1.86, "lower_mark_eV": -3.7, "upper_mark_eV": -0.6}, "Nb 4d": {"electrons_per_atom": 2.5, "centre_eV": -3.5, "lower_mark_eV": -5.2, "upper_mark_eV": -1.7}, "O 2p": {"electrons_per_atom": 4.8, "centre_eV": -2.19, "lower_mark_eV": -4.5, "upper_mark_eV": -0.6}}, "shares_within_0.3_eV_of_the_valence_band_top_percent": {"O 2p": 89, "Pa 5f": 6, "Nb 4d": 1, "the rest": 5}, "shares_within_0.3_eV_of_the_conduction_band_bottom_percent": {"Pa 5f": 50, "Nb 4d": 32, "O 2p": 9, "In 5s": 5, "In 5p": 1, "Pa 6d": 1, "the rest": 2}, "shares_of_the_highest_filled_state_percent": {"O 2p": 85, "Pa 5f": 8, "the rest": 7}, "shares_of_the_lowest_empty_state_percent": {"Nb 4d": 43, "Pa 5f": 37, "In 5s": 11, "O 2p": 7, "the rest": 2}}, "structure": {"cell": {"a": 6.847, "b": 6.957, "c": 6.664}, "sites": [["In", "4k", 0, 0, 0.2606], ["Pa", "2b", 0.5, 0, 0], ["Nb", "2c", 0.5, 0, 0.5], ["O", "4g", 0.1934, 0, 0], ["O", "4h", 0.211, 0, 0.5], ["O", "8n", 0, 0.3139, 0.2702]], "relaxed_in": "r²SCAN", "starting_structure": "a calculated one from the Alexandria database"}, "ground_state": {"method": "r²SCAN", "program": "our DFT code", "energy_above_hull_meV_per_atom": 32, "magnetic_order": "none"}, "run_times": {"this_property": ["Our DFT code, r²SCAN single point with density of states (12 atoms, 100 k-points, 1,296-point k-mesh for the density of states): 26 s on 16 vCPUs (Intel Xeon)."]}}